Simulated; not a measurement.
{"reaction": "[Bi(C₆H₄O₂)(H₂O)₃]⁺ ⇌ [Bi(C₆H₄O₂)(OH)(H₂O)₂] + H⁺", "what": "Loss of a proton from Bi(III) with 1 × catecholate, at a net charge of +1", "ligand": {"name": "catecholate", "as_a_neutral_molecule": "C₆H₆O₂", "SMILES_without_its_movable_protons,_and_with_its_donors_numbered": "[O-:1]c1ccccc1[O-:2]"}, "about": "An equilibrium in water at 25 °C and infinite dilution, of the sort that decides what wet etches, cleans and polishes dissolve and keep in solution. A complex here has one central atom, and is given in its lowest form found, with whatever number of bound waters that has. Ions and ligands are crossed to fill series, so many of these species would really precipitate, polymerise or react further, or form too slowly to be seen, and none of that is considered.", "series": ["Loss of a proton from M(III) with 1 × catecholate, at a net charge of +1", "Loss of a proton from Bi(III) with 1 × L, at a net charge of +1", "Loss of a proton from Bi(III) with n × catecholate, at a net charge of +3 − 2n", "Loss of a proton from Bi(III) with 1 × catecholate, at a net charge of q"], "method": {"solvent": "There are two models of the water, both inside a continuum. The fuller one gives each solute 12 explicit outer waters, beyond any that are bound to its centre. The other has no outer waters. The continuum has no hydrogen bonds, and hydrates small or highly charged ions too weakly, so without outer waters a reaction that neutralises charge is often too favourable by many powers of ten.", "structures": "The learned potential OrbMol-v2, with a cheap continuum and corrections from DFT, searched the number of bound waters, the donors, the protons' places, the shape and the conformation. The lowest forms were then relaxed in B3LYP-D4 by PySCF, in C-PCM water with SMD's radii, with def2-SVP on H to F, def2-TZVP on heavier atoms (less the main groups' f functions), and diffuse functions on N, chalcogens and halogens. They were ranked by their free energy in ωB97M-V, the main method, less 8 kJ/mol for each bound water, which is our estimate of its gain from outer waters. The lowest was given outer waters, as were any close second and any likely form with one or two more bound waters, which may last only among outer ones. The lowest of those was then taken, by that method and the potential's vibrations, or by DFT's own where those were in doubt. It's used in every method. The model with no outer waters uses the form from which that cluster was begun, which needn't be its own lowest. Except under its clusters, a species is described below as it is with no outer waters.", "outer_waters": "The learned potential searched about 250 arrangements of the outer waters on that form, and B3LYP-D4 relaxed the whole of the likeliest cluster in which the solute keeps its protons and ligands. Its vibrations are from one-sided differences of DFT's forces, less the potential's estimate of their anharmonic error. A solute X has the chemical potential of X(H₂O)₁₂, less that of (H₂O)₁₂ at a twelfth of the liquid's concentration. One minimum so stands for the liquid's many arrangements. Bound waters may come off as it relaxes, which leaves more than 12 outer ones, and those further ones are subtracted at water's own chemical potential. The solute's conformation isn't searched again among the waters, so it may keep an inner hydrogen bond that they would really open. A free ligand, or an ion with only water's ligands, usually has the mean of two or three independent searches. Any CCSD(T) value with outer waters is ωB97M-V's, plus what CCSD(T) changes in the reaction without them, in which each proton is for this counted as H₃O⁺ less H₂O. There is none if a species has another form among the waters.", "free_energies": "All methods share the terms for nuclear motion: a rigid rotor with B3LYP-D4's unscaled harmonic vibrations, from differences of its forces, with Grimme's free-rotor entropy for modes under about 100 cm⁻¹. Small imaginary wavenumbers, which waters' nearly free turns often give, count as real. The terms include the spin's multiplicity and the symmetry number, which for a complex and its clusters is that of its donors on the nearest ideal polyhedron, halved if it's chiral and its ligand isn't. A linear complex has the whole molecule's, if that is larger. Other forms, conformers and orbital degeneracy aren't counted. Solutes are at 1 mol/L, and water is the pure liquid.", "energies": "Final energies are single points by PySCF, in the def2-TZVPD basis with density fitting, in SMD's continuum of water at 25 °C, with SMD18's radii for Br and I and at least 2 Å for each metal. Elements past Kr have def2's scalar-relativistic core potentials, and there is no other relativity, no spin–orbit coupling and no counterpoise correction. The second continuum is C-PCM, with 1.2 times the van der Waals radii (1.32 Å for H, and at least 2.4 Å for metals) and no surface tensions. The values in a vacuum are on the same structures. There most ions with two or more negative charges don't bind their last electrons, which only the basis holds in. CCSD(T) is a composite estimate of its basis limit in a vacuum, with ωB97M-V's solvation energy added: Hartree–Fock in quadruple zeta, MP2's correlation extrapolated from triple and quadruple zeta (both by PySCF), and Psi4's DLPNO-CCSD(T) less its local MP2 in triple zeta, with its normal cut-offs, but for a tight one on pairs and looser ones on triples. The bases are jun-cc-pV(n+d)Z for H, B to F and Al to Cl, cc-pwCVnZ for the d block, and aug-cc-pwCVnZ less its highest diffuse shell for the heavier p block, with core potentials from Cu on. The d block's outer cores and the heavier p block's d shells are correlated, and other cores are frozen. On 14 small reactions of ours, the local approximation was 0.014 eV (0.6% of their mean size) from canonical CCSD(T) on average, and at most 0.04 eV (3%), and bound every complex a little too weakly.", "water": "With outer waters, a water molecule's chemical potential is the step from (H₂O)₁₂ to (H₂O)₁₃, by the means of about 16 searches of each. Without them, it's that of one molecule in the continuum, at 55.34 mol/L.", "protons": "With outer waters, the proton's chemical potential is calculated, as the step from (H₂O)₁₂ to H⁺(H₂O)₁₂. Without them it isn't calculated: its hydration free energy is −1112.5 kJ/mol, which Tissandier and colleagues derived from measurements (as given by Kelly, Cramer and Truhlar, J. Phys. Chem. B 111, 408).", "properties": "Charges, spins and Wiberg's bond orders are of ωB97M-V's orbitals in SMD, in intrinsic atomic orbitals that are built on the free atoms' Hartree–Fock orbitals. The frontier levels are that calculation's too, where the lowest empty one is often a diffuse state, and the dipole is about the centre of mass.", "tests": "Of 464 species that were searched again with twice the starts, 13 came out over 14 kJ/mol lower with outer waters, which is 2.5 powers of ten in a constant, and 13 as much higher. The largest fall was 25 kJ/mol. Of 925 searches of outer waters on ions that had several, 1 ended over 25 kJ/mol above their middle one, or the lower of two. Such a stray is left out, but wouldn't be noticed in a complex with a ligand, which nearly always has only one. In 189 reactions with no outer waters, ωB97M-V/def2-QZVPPD was 2.9 kJ/mol from the main method on average (4.2% of their free energies' mean size). In 189 reactions with no outer waters, ωB97M-V by Psi4 was 0.9 kJ/mol from the main method on average (1.3% of their free energies' mean size).", "runs": "The runs below include those on rival forms, whose warnings needn't apply to the forms that are used."}, "results": [{"model": "with 12 outer waters", "equation": "[Bi(C₆H₄O₂)(H₂O)₃]⁺ ⇌ [Bi(C₆H₄O₂)(OH)(H₂O)₂] + H⁺", "known_error": "Against 183 pKa values of complexes and oxoacids that were measured, or follow from measured constants, ωB97M-V's values with 12 outer waters were 1.6 powers of ten off on average (26% of their mean size), with a mean error of −0.3. The other methods' average misses were: PBE0-D3(BJ) 2.2, r²SCAN-D4 2.6, CCSD(T) 2.1 (on 81). Between like-charged cases that differ only in the ion or the ligand, the 1548 changes were off by 55% of their measured mean size, and 90% of the 1221 of a power of ten or more had the right sign. Within one oxidation state, the 563 changes were off by 80% of their measured mean size, and 85% of the 362 of a power of ten or more had the right sign. The check of ωB97M-V, whose marks were 2 powers of ten, 50% and 85%, was missed. For the 50 with this case's charges, the mean error was −0.1, with a standard deviation of 2.5. For the 4 with this ion, the mean error was +0.4. Too few have this ligand to give an error for those.", "scatter": "Independent searches of one solute's outer waters scatter by about 6 kJ/mol, which here is a standard deviation of about 1.4 in the value.", "pKa": {"ωB97M-V": 3.6, "PBE0-D3(BJ)": 2.7, "r²SCAN-D4": 2.2, "CCSD(T)": 3.3}, "agreement": "The 4 methods agree in sign, and span 1.4, or 39% of ωB97M-V's value. They share the structures and the model of the water, whose errors aren't in that spread."}, {"model": "with no outer waters", "equation": "[Bi(C₆H₄O₂)(H₂O)₃]⁺ ⇌ [Bi(C₆H₄O₂)(OH)(H₂O)₂] + H⁺", "known_error": "Against 184 pKa values of complexes and oxoacids that were measured, or follow from measured constants, ωB97M-V's values with no outer waters were 3.7 powers of ten off on average (61% of their mean size), with a mean error of −1.6. The other methods' average misses were: PBE0-D3(BJ) 3.7, r²SCAN-D4 3.6, LC-ωPBE-D3(BJ) 3.8, CCSD(T) 4.3 (on 98). Between like-charged cases that differ only in the ion or the ligand, the 1583 changes were off by 91% of their measured mean size, and 87% of the 1256 of a power of ten or more had the right sign. Within one oxidation state, the 564 changes were off by 118% of their measured mean size, and 85% of the 363 of a power of ten or more had the right sign. The check of ωB97M-V, whose marks were 2 powers of ten, 50% and 85%, was missed. For the 50 with this case's charges, the mean error was −2.6, with a standard deviation of 3.1. For the 4 with this ion, the mean error was −2.9. Too few have this ligand to give an error for those.", "pKa": {"ωB97M-V": 1.2, "PBE0-D3(BJ)": 3.8, "r²SCAN-D4": 2.2, "LC-ωPBE-D3(BJ)": 4.0, "CCSD(T)": 2.6}, "agreement": "The 5 methods agree in sign, and span 2.8, or 233% of ωB97M-V's value. They share the structures and the model of the water, whose errors aren't in that spread.", "in_another_continuum": {"ωB97M-V in C-PCM": -2.8}}], "free_energy's_parts_kJ_per_mol": {"ωB97M-V energy in a vacuum": 957.4, "ωB97M-V SMD solvation": 212.8, "the protons' cited hydration": -1112.5, "B3LYP-D4 nuclear motion, with spin and symmetry": -50.7, "total with no outer waters": 7.0, "ωB97M-V change to the model with outer waters": 13.4, "total with 12 outer waters": 20.3}, "species": [{"species": "[Bi(C₆H₄O₂)(H₂O)₃]⁺", "spin": "singlet", "coordination_number": 5, "shape": "irregular, and nearest to square pyramidal", "opposite_each_other": ["H₂O and H₂O", "H₂O and phenolic O of C₆H₄O₂"], "bonds_to_the_centre": [{"donor": "phenolic O of C₆H₄O₂", "B3LYP-D4_lengths_Å": [2.153, 2.189], "ωB97M-V_bond_orders": [0.62, 0.57]}, {"donor": "H₂O", "B3LYP-D4_lengths_Å": [2.497, 2.499, 2.569], "ωB97M-V_bond_orders": [0.25, 0.25, 0.2]}], "ωB97M-V_charges_e": {"Bi": 1.79, "C₆H₄O₂": -1.2, "H₂O, on average": 0.14}, "most_positive_proton": {"on": "O", "ωB97M-V_charge_e": 0.436, "B3LYP-D4_bond_length_Å": 0.973}, "ωB97M-V_levels_eV": {"highest filled": -7.902, "lowest empty": 0.449}, "ωB97M-V_dipole_D": 12.7, "ωB97M-V_SMD_solvation_energy_kJ_per_mol": -374.4, "CCSD_T1_diagnostic": 0.0151, "B3LYP-D4_zero_point_energy_kJ_per_mol": 415.0, "symmetry_number": 1, "searched": {"relaxations by the learned potential": 352, "constitutions ranked by DFT": 53, "forms that DFT began to relax": 14}, "other_forms": [{"form": "[Bi(C₆H₄O₂)(H₂O)₅]⁺", "spin": "singlet", "shape": "pentagonal bipyramidal", "donors": {"phenolic O of C₆H₄O₂": 2, "H₂O": 5}, "free_energy_above_it_with_no_outer_waters_kJ_per_mol": {"ωB97M-V": 6.2, "PBE0-D3(BJ)": 8.3, "r²SCAN-D4": 2.1, "LC-ωPBE-D3(BJ)": 12.5}}, {"form": "[Bi(C₆H₄O₂)(H₂O)₄]⁺", "spin": "singlet", "shape": "octahedral", "donors": {"phenolic O of C₆H₄O₂": 2, "H₂O": 4}, "free_energy_above_it_with_no_outer_waters_kJ_per_mol": {"ωB97M-V": 6.2, "PBE0-D3(BJ)": 6.5, "r²SCAN-D4": 4.1, "LC-ωPBE-D3(BJ)": 9.1}}], "B3LYP-D4_harmonic_wavenumbers_cm⁻¹": "35 46 61 65 74 76 84 88 90 135 196 205 208 230 254 256 321 389 442 444 471 474 529 540 542 546 575 617 632 755 762 804 870 874 953 995 1043 1110 1145 1210 1278 1283 1356 1477 1504 1564 1570 1571 1620 1633 3174 3182 3190 3197 3727 3728 3741 3805 3806 3820", "B3LYP-D4_atoms_Å": "Bi 0.000 0.000 0.000; O -1.866 0.161 1.063; C -2.906 0.563 0.292; C -4.193 0.717 0.816; C -5.242 1.133 -0.015; C -5.005 1.395 -1.369; C -3.718 1.245 -1.902; C -2.662 0.831 -1.081; O -1.401 0.673 -1.542; H -4.362 0.509 1.875; H -6.246 1.251 0.401; H -5.822 1.719 -2.018; H -3.518 1.446 -2.958; O 0.249 2.399 0.649; O -0.754 -2.365 -0.282; O 0.498 -0.745 2.408; H -0.508 2.692 1.186; H 1.034 2.558 1.201; H -0.582 -2.713 -1.174; H -1.717 -2.440 -0.156; H -0.173 -0.424 3.034; H 1.344 -0.404 2.742", "forms_compared_with_outer_waters": {"about": "Each is from its own search, and as DFT left it. Their free energies are by ωB97M-V and the learned potential's vibrations, and are unsure by about 10 kJ/mol. ", "forms": [{"form": "[Bi(C₆H₄O₂)(H₂O)₃]⁺", "spin": "singlet", "shape": "square pyramidal", "donors": {"phenolic O of C₆H₄O₂": 2, "H₂O": 3}, "free_energy_kJ_per_mol": 0}, {"form": "[Bi(C₆H₄O₂)(H₂O)₅]⁺", "spin": "singlet", "shape": "capped trigonal prismatic", "donors": {"phenolic O of C₆H₄O₂": 2, "H₂O": 5}, "free_energy_kJ_per_mol": 2}]}, "its_clusters_with_outer_waters": [{"hydrogen_bonds_given_to_the_outer_waters": 6, "hydrogen_bonds_taken_from_them": 5, "ωB97M-V_charge_on_them_e": 0.2, "B3LYP-D4_bonds_to_the_centre_Å": {"phenolic O of C₆H₄O₂": [2.197, 2.256], "H₂O": [2.409, 2.438, 2.484]}, "ωB97M-V_chemical_potential_less_that_with_no_outer_waters_kJ_per_mol": -20.1}], "the_first_cluster's_B3LYP-D4_atoms_Å": "Bi 0.000 0.000 0.000; O -2.009 0.372 0.808; C -2.789 1.196 0.064; C -4.048 1.607 0.513; C -4.822 2.470 -0.277; C -4.337 2.918 -1.509; C -3.074 2.511 -1.961; C -2.294 1.654 -1.180; O -1.054 1.255 -1.551; H -4.410 1.246 1.478; H -5.805 2.788 0.078; H -4.939 3.590 -2.125; H -2.680 2.860 -2.918; O 0.548 2.147 0.946; O -0.978 -2.117 -0.709; O 0.106 -0.988 2.276; H -0.247 2.718 1.142; H 1.076 2.131 1.785; H -1.158 -2.174 -1.691; H -1.843 -2.255 -0.238; H -0.496 -0.453 2.865; H 1.028 -0.853 2.640; O -1.420 -2.258 -3.339; H -1.210 -1.355 -3.694; H -0.792 -2.857 -3.770; O -0.961 0.312 -4.087; H -0.084 0.500 -4.454; H -0.953 0.710 -3.180; O -0.746 2.927 4.117; H -1.007 3.401 3.301; H -1.179 2.046 4.017; O 1.751 2.221 3.380; H 0.884 2.514 3.776; H 2.379 2.943 3.538; O -3.076 -1.675 4.667; H -2.574 -2.324 4.122; H -4.004 -1.798 4.415; O -1.527 3.785 1.496; H -1.424 4.422 0.739; H -2.356 3.312 1.316; O 2.525 -0.392 3.224; H 2.734 -0.773 4.090; H 2.323 0.560 3.396; O -1.140 5.335 -0.687; H -0.593 6.118 -0.528; H -0.577 4.731 -1.235; O -1.504 -3.163 2.939; H -0.770 -2.553 2.702; H -1.116 -4.048 3.009; O -1.792 0.462 3.515; H -2.097 0.518 2.580; H -2.354 -0.222 3.953; O -3.153 -2.169 0.909; H -2.900 -1.228 1.022; H -2.686 -2.629 1.641; O 0.340 3.538 -2.151; H -0.100 2.678 -1.943; H 1.221 3.466 -1.755"}, {"species": "[Bi(C₆H₄O₂)(OH)(H₂O)₂]", "spin": "singlet", "coordination_number": 5, "shape": "irregular, and nearest to square pyramidal", "bonds_to_the_centre": [{"donor": "phenolic O of C₆H₄O₂", "B3LYP-D4_lengths_Å": [2.206, 2.216], "ωB97M-V_bond_orders": [0.53, 0.52]}, {"donor": "OH", "B3LYP-D4_lengths_Å": [2.154], "ωB97M-V_bond_orders": [0.65]}, {"donor": "H₂O", "B3LYP-D4_lengths_Å": [2.674, 2.693], "ωB97M-V_bond_orders": [0.15, 0.14]}], "ωB97M-V_charges_e": {"Bi": 1.7, "C₆H₄O₂": -1.3, "OH": -0.58, "H₂O, on average": 0.09}, "most_positive_proton": {"on": "O", "ωB97M-V_charge_e": 0.424, "B3LYP-D4_bond_length_Å": 0.971}, "ωB97M-V_levels_eV": {"highest filled": -7.607, "lowest empty": 0.772}, "ωB97M-V_dipole_D": 13.11, "ωB97M-V_SMD_solvation_energy_kJ_per_mol": -161.6, "CCSD_T1_diagnostic": 0.0151, "B3LYP-D4_zero_point_energy_kJ_per_mol": 381.6, "symmetry_number": 1, "searched": {"relaxations by the learned potential": 176, "constitutions ranked by DFT": 28, "forms that DFT began to relax": 9}, "other_forms": [{"form": "[Bi(C₆H₄O₂)(OH)(H₂O)]", "spin": "singlet", "shape": "seesaw", "donors": {"phenolic O of C₆H₄O₂": 2, "OH": 1, "H₂O": 1}, "free_energy_above_it_with_no_outer_waters_kJ_per_mol": {"ωB97M-V": -6.3, "PBE0-D3(BJ)": -7.0, "r²SCAN-D4": -4.2, "LC-ωPBE-D3(BJ)": -9.0}}, {"form": "[Bi(C₆H₄O₂)(OH)]", "spin": "singlet", "shape": "trigonal pyramidal", "donors": {"phenolic O of C₆H₄O₂": 2, "OH": 1}, "free_energy_above_it_with_no_outer_waters_kJ_per_mol": {"ωB97M-V": -5.3, "PBE0-D3(BJ)": -6.3, "r²SCAN-D4": 0.3, "LC-ωPBE-D3(BJ)": -10.7}}], "B3LYP-D4_harmonic_wavenumbers_cm⁻¹": "46 52 58 64 73 80 91 138 147 155 162 179 207 228 244 319 340 357 389 403 454 472 517 537 579 614 622 757 759 802 825 870 871 945 988 1044 1109 1144 1217 1280 1284 1356 1474 1507 1569 1571 1616 1628 3168 3175 3183 3192 3748 3753 3776 3827 3831", "B3LYP-D4_atoms_Å": "Bi 0.000 0.000 0.000; O 0.573 -0.941 1.911; C -0.474 -1.246 2.707; C -0.303 -1.764 3.996; C -1.416 -2.073 4.791; C -2.708 -1.865 4.298; C -2.893 -1.344 3.009; C -1.790 -1.031 2.205; O -1.925 -0.531 0.960; H 0.713 -1.922 4.369; H -1.267 -2.476 5.796; H -3.579 -2.104 4.914; H -3.897 -1.176 2.611; O 0.057 1.878 1.052; O -1.805 1.318 -1.467; O 2.690 0.089 0.093; H -0.063 2.608 0.423; H -2.647 1.350 -0.982; H -2.010 0.833 -2.284; H 3.035 0.817 -0.450; H 2.977 0.301 0.997", "forms_compared_with_outer_waters": {"about": "Each is from its own search, and as DFT left it. Their free energies are by ωB97M-V and the learned potential's vibrations, and are unsure by about 10 kJ/mol. ", "forms": [{"form": "[Bi(C₆H₄O₂)(OH)(H₂O)₂]", "spin": "singlet", "shape": "square pyramidal", "donors": {"phenolic O of C₆H₄O₂": 2, "OH": 1, "H₂O": 2}, "free_energy_kJ_per_mol": 0}, {"form": "[Bi(C₆H₄O₂)(OH)(H₂O)₃]", "spin": "singlet", "shape": "octahedral", "donors": {"phenolic O of C₆H₄O₂": 2, "OH": 1, "H₂O": 3}, "free_energy_kJ_per_mol": 9}, {"form": "[Bi(C₆H₄O₂)(OH)(H₂O)]", "spin": "singlet", "shape": "seesaw", "donors": {"phenolic O of C₆H₄O₂": 2, "OH": 1, "H₂O": 1}, "free_energy_kJ_per_mol": 14}]}, "its_clusters_with_outer_waters": [{"hydrogen_bonds_given_to_the_outer_waters": 5, "hydrogen_bonds_taken_from_them": 6, "ωB97M-V_charge_on_them_e": -0.12, "B3LYP-D4_bonds_to_the_centre_Å": {"phenolic O of C₆H₄O₂": [2.228, 2.262], "OH": [2.169], "H₂O": [2.577, 2.652]}, "ωB97M-V_chemical_potential_less_that_with_no_outer_waters_kJ_per_mol": -13.8}], "the_first_cluster's_B3LYP-D4_atoms_Å": "Bi 0.000 0.000 0.000; O 0.597 -0.853 1.970; C -0.418 -1.022 2.843; C -0.201 -1.311 4.194; C -1.289 -1.458 5.068; C -2.596 -1.318 4.594; C -2.826 -1.027 3.241; C -1.747 -0.880 2.361; O -1.918 -0.567 1.057; H 0.825 -1.414 4.554; H -1.106 -1.682 6.122; H -3.444 -1.431 5.274; H -3.841 -0.907 2.854; O -0.052 1.922 1.004; O -1.732 1.220 -1.594; O 2.546 0.374 -0.142; H -0.141 2.623 0.326; H -2.540 1.342 -1.034; H -1.956 0.484 -2.223; H 2.633 1.296 -0.501; H 2.882 0.399 0.784; O 2.962 0.249 2.618; H 2.679 1.191 2.748; H 2.101 -0.229 2.506; O -5.650 -0.606 -0.647; H -5.090 0.128 -0.290; H -6.266 -0.827 0.068; O -0.141 3.425 -1.422; H -0.527 4.261 -1.723; H -0.768 2.713 -1.690; O -1.680 2.223 3.120; H -1.100 2.100 2.316; H -1.992 1.326 3.328; O -2.260 -1.040 -2.985; H -2.950 -1.022 -3.664; H -2.668 -1.505 -2.207; O -3.945 3.279 1.991; H -3.116 2.998 2.453; H -3.737 4.141 1.601; O -3.784 1.187 0.198; H -3.166 0.569 0.662; H -3.895 1.963 0.798; O 2.555 2.884 -1.195; H 1.606 3.102 -1.359; H 2.982 2.939 -2.063; O 1.915 2.763 2.712; H 1.423 2.850 3.559; H 1.222 2.482 2.063; O -3.310 -2.153 -0.721; H -2.801 -1.658 -0.036; H -4.199 -1.732 -0.699; O 3.971 -0.644 5.016; H 3.637 -0.324 4.142; H 4.897 -0.876 4.856; O 0.259 2.809 4.979; H -0.508 2.626 4.382; H 0.081 3.684 5.356"}], "run_times": ["a search by a learned potential (OrbMol-v2, with a cheap continuum), with single points by B3LYP-D4 in C-PCM water in PySCF, 2 runs (3 to 28 atoms): 18 to 777 s each on 8 vCPUs (AMD EPYC).", "relaxation of the likeliest forms by B3LYP-D4 in C-PCM water, in PySCF, 2 runs (25 to 28 atoms): 264 to 873 s each on 8 vCPUs (AMD EPYC, Intel Xeon).", "a search by a learned potential (OrbMol-v2, with a cheap continuum), with single points and forces by B3LYP-D4 in C-PCM water in PySCF, 2 runs (33 to 34 atoms): 1,239 to 1,294 s each on 8 vCPUs (AMD EPYC).", "relaxation of the likeliest forms by B3LYP-D4 in C-PCM water, in PySCF, 2 runs (30 to 31 atoms): 697 to 1,086 s each on 16 vCPUs (AMD EPYC).", "relaxation of the likeliest forms by B3LYP-D4 in C-PCM water, in PySCF (3 atoms): 17 s on 4 vCPUs (AMD EPYC).", "vibrations by B3LYP-D4 in C-PCM water, in PySCF (3 atoms): 5 s on 4 vCPUs (AMD EPYC).", "def2-TZVPD single points in PySCF, in four functionals in SMD water, and in ωB97M-V also in C-PCM and a vacuum, 8 runs (3 to 22 atoms): 11 to 1,036 s each on 4 vCPUs (AMD EPYC, Intel Xeon).", "def2-TZVPD single points in PySCF, in four functionals in SMD water, and in ωB97M-V also in C-PCM and a vacuum, 5 runs (25 to 28 atoms): 618 to 951 s each on 8 vCPUs (AMD EPYC, Intel Xeon).", "vibrations by B3LYP-D4 in C-PCM water, in PySCF, 6 runs (15 to 28 atoms): 219 to 1,101 s each on 16 vCPUs (AMD EPYC, Intel Xeon).", "a search for forms with more bound waters by a learned potential (OrbMol-v2, with a cheap continuum), with single points by B3LYP-D4 in C-PCM water in PySCF, 2 runs (27 to 31 atoms): 151 to 162 s each on 8 vCPUs (AMD EPYC, Intel Xeon).", "a search of outer waters by a learned potential (OrbMol-v2, with a cheap continuum), 6 runs (54 to 67 atoms): 726 to 1,407 s each on 32 vCPUs (AMD EPYC, Intel Xeon).", "relaxation with outer waters by B3LYP-D4 in C-PCM water, in PySCF, 2 runs (64 to 67 atoms): 1,268 to 3,118 s each on 32 vCPUs (AMD EPYC, Intel Xeon).", "def2-TZVPD single points in PySCF, in three functionals in SMD water, 6 runs (54 to 67 atoms): 1,233 to 2,705 s each on 32 vCPUs (AMD EPYC, Intel Xeon).", "relaxation with outer waters by B3LYP-D4 in C-PCM water, in PySCF, 4 runs (54 to 60 atoms): 801 to 1,352 s each on 16 vCPUs (AMD EPYC).", "vibrations with outer waters by B3LYP-D4 in C-PCM water, in PySCF, 6 runs (57 to 58 atoms): 1,661 to 3,274 s each on 32 vCPUs (AMD EPYC, Intel Xeon)."]}